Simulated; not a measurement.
{"formula": "NaLi2I2Br", "space_group": "Cmc2_1", "property": "relaxed structure and formation energy", "method": {"name": "r²SCAN+rVV10", "program": "our DFT code"}, "notes": ["A learned potential took the relaxation's first steps, and DFT finished it. No distortion of lower symmetry was looked for, except any that an order of spins or orbitals brings, so the crystal may be unstable against one.", "The values with spin–orbit coupling rest on a further run, with no atom moved. All the others leave it out. In our tests on six compounds, our DFT code and VASP differed by 0.01 eV per atom on average in the coupling's effect on the formation energy.", "The hull is built from a list of measured and predicted phases of these elements, in the same method. Most of those were relaxed by a learned potential and then loosely by DFT, which in a few left the potential's cell as it was.", "The formation energy is relative to bcc Na, bcc Li, solid I₂ and solid Br₂.", "Our list of phases has no other structure of this formula, so none was compared.", "The gap of a halide in r²SCAN+rVV10 is typically 25 to 35% too narrow, by our tests.", "With spin–orbit coupling a gap in r²SCAN+rVV10 is usually too narrow, so it needn't be nearer the real one than the gap without."], "values": {"formation_energy_eV_per_atom": -1.475, "energy_above_hull_meV_per_atom": 50, "cohesive_energy_eV_per_atom": 2.94, "band_gap_eV": 4.65, "gap_is_direct": true, "least_direct_gap_eV": 4.65, "density_g_per_cm3": 3.15, "volume_Å3_per_atom": 32.57, "magnetic_order": "none", "formation_energy_with_spin_orbit_eV_per_atom": -1.463, "band_gap_with_spin_orbit_eV": 4.36, "least_direct_gap_with_spin_orbit_eV": 4.36, "dimensions_of_bonding": 3, "is_polar": true, "nearest_neighbours_Å": {"Li–Br": 2.51, "Li–I": 2.75, "Na–Br": 2.82}, "neighbours": {"Na": "2 Br at 2.82 Å and 2 I at 3.04 Å [NaBr₂I₂ tetrahedron, angles 100 to 113°]", "Li": "1 Br at 2.51 Å and 3 I (1 at 2.75 and 2 at 2.76 Å) [LiBrI₃ tetrahedron, angles 107 to 114°]", "I": "3 Li (1 at 2.75 and 2 at 2.76 Å) and 1 Na at 3.04 Å", "Br": "2 Li at 2.51 Å (116° apart) and 2 Na at 2.82 Å"}, "lowest_mixture_of_other_formulas": [{"formula": "LiBr", "space_group": "Fm-3m", "share_of_atoms": 0.333, "formation_energy_eV_per_atom": -1.736, "structure_is_from": "the Materials Project"}, {"formula": "LiI", "space_group": "Fm-3m", "share_of_atoms": 0.333, "formation_energy_eV_per_atom": -1.365, "structure_is_from": "the Materials Project"}, {"formula": "NaI", "space_group": "Fm-3m", "share_of_atoms": 0.333, "formation_energy_eV_per_atom": -1.472, "structure_is_from": "the Materials Project"}], "energy_above_that_mixture_meV_per_atom": 50}, "structure": {"cell": {"a": 13.274, "b": 7.938, "c": 7.418}, "sites": [["Na", "4a", 0, 0.1539, 0], ["Li", "8b", 0.1604, 0.3288, 0.4668], ["I", "8b", 0.1758, 0.3471, 0.8371], ["Br", "4a", 0, 0.1831, 0.3789]], "relaxed_in": "r²SCAN+rVV10", "before_relaxation": {"source": "a calculated one from the Alexandria database", "space_group": "Cmc2_1", "cell": {"a": 13.594, "b": 8.097, "c": 7.446}, "sites": [["Na", "4a", 0, 0.1572, 0], ["Li", "8b", 0.1602, 0.3269, 0.4724], ["I", "8b", 0.1779, 0.35, 0.8469], ["Br", "4a", 0, 0.1836, 0.3868]]}}, "notes_on_the_results": {"notes": ["Through its 2 I and 2 Br, Na shares corners with 2 Na (Na–Br–Na 104°) and 10 Li. Through its 3 I and 1 Br, Li shares corners with 5 Na and 7 Li (Li–Br/I–Li 112 to 116°).", "No moments survive from a start with parallel spins.", "The band gap is direct, at Γ."], "on_the_method": {"known_error": "On compounds with a large volume per atom in our tests, it missed measured formation enthalpies by 0.06 eV per atom and volumes by 1.7% on average. Its competing phases and elements may have used any of our builds. Put on one zero, their energies agreed within 0.13 meV per atom in nine of ten, but about one magnetic run in fifty ended in another state."}}, "run_times": {"relaxation_and_ground_state": ["The learned potential PET-MAD, first guess at the structure, which DFT may not use (12 atoms): 8 s on 4 vCPUs (AMD EPYC).", "Our DFT code, r²SCAN+rVV10 single point, 3 runs (12 atoms): from 14 s (16 k-points) to 30 s (5×5×5 k-mesh) on 4 vCPUs (Intel Xeon), summing to 68 s.", "Our DFT code, r²SCAN+rVV10 relaxation (12 atoms, 3×3×3 k-mesh, 4 steps): 27 s on 4 vCPUs (Intel Xeon).", "Our DFT code, r²SCAN+rVV10 single point with band energies (12 atoms, 3×3×3 k-mesh, bands at 51 k-points): 12 s on 16 vCPUs (Intel Xeon).", "Our DFT code, r²SCAN+rVV10 single point with band energies (12 atoms, 3×3×3 k-mesh, bands at 4 k-points): 15 s on 4 vCPUs (Intel Xeon).", "Our DFT code, r²SCAN+rVV10+SOC single point with band energies, 2 runs (12 atoms, 16 k-points): 12 s (bands at 10 k-points) and 25 s (with a search for the band edges over many further k-points) on 16 vCPUs (Intel Xeon).", "Together these used 21 vCPU-minutes."]}}